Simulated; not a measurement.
{"step": "CH3NC(CH2)NCH2* → CH3NC(CH2)NCH* + H*", "face": "Ru(10-11)", "about": "Part of a network of reactions for the thermal atomic layer deposition of Ru on itself. The slab was cut from the crystal at rev-vdW-DF2's lattice (a = 2.711, c = 4.276 Å), and is 6.5 Å thick, with its lowest 50% of atoms held. In rev-vdW-DF2 its surface energy is 10% above that of the lowest face that was tried, (0001). In rev-vdW-DF2's tests of this slab with Cl, CO and an adatom, a finer k-mesh than the energies' moved an energy of adsorption by up to 0.02 eV (1.0%), a wider cell (where the site was the same) by 0.008 eV (0.4%), and more held layers by 0.09 eV (4.8%), where the percentages are of those energies' mean size.", "method": "Plane-wave PAW DFT in our DFT code. rev-vdW-DF2 made the structures and vibrations, from starts that learned potentials proposed, and r²SCAN+rVV10, optB88-vdW and RPBE are single points on those structures. optB88-vdW is close kin to rev-vdW-DF2, so their agreement shows little, and RPBE has no dispersion, so it binds large fragments too weakly. A star marks what is adsorbed. Each fragment is alone in its cell on a clean face, where a film that grows is crowded and rough. Energies are electronic, with no zero-point energy unless they say so. The slab is Ru56, with its lowest 28 atoms held, in a cell of 0.93 nm² by 25 Å, with a dipole correction. Its k-mesh is 2×2 shifted for structures and 3×3 for energies, which are extrapolated from a Gaussian smearing of 0.2 eV. Each energy had a search for lower electronic states. rev-vdW-DF2's also tested for a magnet, and the other methods have spin only where it found one. Wavenumbers are with the slab held still, so by the reduced mass the stretch of a bond to one of its atoms is too low, by up to about half where that atom is much the lighter. Reactants and products are each at their lowest found, and apart, from runs that aren't among those timed here. Atoms count as bonded within 1.22 times the sum of their covalent radii plus 0.1 Å, and hollows of different stacking aren't told apart.", "search": "The learned potential PET-MAD began 18 scans and 40 guesses with the bonds half made, and refined the lowest, which it also tried at 24 other places. Another learned potential climbed from 32 copies of the lowest tops. DFT tried 4 of the lowest paths, and a lower one may exist. Moves between sites and conformers are taken to be faster than the step. One calculator jumped between all these structures, which is the likely cause of any warning on its trajectory's energy.", "known_errors": ["Against 15 barriers of small molecules on Ru, Rh, Ir and NiAl, derived from measurements (three are those of functionals that match molecular beams, one of them RPBE), the mean absolute error was 0.41 eV (46% of the mean size) in rev-vdW-DF2, 0.50 (55%) in r²SCAN+rVV10, 0.35 (39%) in optB88-vdW and 0.16 (18%) in RPBE. On average rev-vdW-DF2 put the 7 from the gas 0.56 eV (77%) too low, the 5 splittings on the surface 0.29 eV (31%) too low and the 3 recombinations 0.28 eV (22%) too high. In rev-vdW-DF2, 29 differences between them of over 0.2 eV (0.87 on average) were 58% off, and 86% had the right sign. So rev-vdW-DF2 missed our pass mark (0.2 eV and 25%, with differences under 50% off and 85% right in sign). RPBE met it. Trends between faces are barely tested. No measured case had a halogen, a precursor or a large ligand, or was on Mo or a silicide.", "A random 162 steps were searched again on PET-MAD alone, about three times as hard and from another seed. In rev-vdW-DF2 its top was over 0.1 eV lower (about 14% of a typical barrier) in 24, and that much higher in 11. Only 10 of the lower ones were converged saddles that lead to the products, and those were at most 0.5 eV lower.", "As a test of the program alone, VASP made r²SCAN+rVV10 single points on the same structures for 1099 steps of smaller fragments without spin. Its barriers differed from our DFT code's by a mean 0.004 eV (0.6% of their mean size), and by at most 0.03."], "outcome": "The top is a saddle that was converged on DFT's forces, with a negative curvature along its mode. DFT relaxations from its two sides gave the structures before and after it. Those could stop at 0.05 eV/Å, so either may be a shelf and no true minimum.", "top_above_the_reactants_eV": {"rev-vdW-DF2": 0.47, "r²SCAN+rVV10": 0.42, "optB88-vdW": 0.56, "RPBE": 0.55, "range": "0.14 eV, 28% of their mean size (0.14 eV without RPBE)"}, "reaction_energy_eV": {"rev-vdW-DF2": -0.29, "r²SCAN+rVV10": -0.44, "optB88-vdW": -0.18, "RPBE": -0.23, "range": "0.26 eV, 91% of their mean size (0.26 eV without RPBE)", "signs": "agree"}, "rates": {"about": "By transition-state theory, at kT/h over the highest in free energy of the top and the two sides, with no tunnelling, diffusion or count of equivalent paths. Where two fragments meet, a constant is per site, and is to be multiplied by both coverages. The adsorbate's atoms vibrate harmonically on a rigid slab, with imaginary modes and those under 50 cm⁻¹ raised to that, which understates the entropy of what is loosely bound.", "°C": [200, 300, 400], "forward": {"rev-vdW-DF2_zero_point_change_to_the_top_eV": -0.16, "rev-vdW-DF2_prefactor_over_the_top_at_300_°C_per_s": "8.6e+12", "log10_rate_constant_per_s": {"rev-vdW-DF2": [9.6, 10.2, 10.7], "r²SCAN+rVV10": [10.1, 10.6, 11.0], "optB88-vdW": [8.6, 9.4, 10.0], "RPBE": [8.6, 9.5, 10.0], "range": [1.5, 1.2, 1.0], "range_without_RPBE": [1.5, 1.2, 1.0]}}, "backward": {"rev-vdW-DF2_zero_point_change_to_the_top_eV": -0.02, "rev-vdW-DF2_prefactor_over_the_top_at_300_°C_per_s": "1.1e+13", "log10_rate_constant_per_s": {"rev-vdW-DF2": [5.1, 6.5, 7.5], "r²SCAN+rVV10": [4.0, 5.7, 6.8], "optB88-vdW": [5.3, 6.7, 7.7], "RPBE": [4.8, 6.3, 7.3], "range": [1.3, 1.0, 0.9], "range_without_RPBE": [1.3, 1.0, 0.9]}}}, "in_rev-vdW-DF2": {"apart": {"CH3NC(CH2)NCH2*": "C to 1 Ru (×3); N to 2 Ru (×2)", "CH3NC(CH2)NCH*": "C to 3 Ru; N to 1 Ru; C to 1 Ru (×2); N to 2 Ru", "H*": "H to 3 Ru"}, "along_the_path": {"before": {"eV_against_the_top_on_the_structures_mesh": -0.45, "parting_C1–H2_Å": 1.14, "bonded": "C to 2 Ru (×2); N to 1 Ru; C to 1 Ru; N to 2 Ru"}, "top": {"eV_against_the_top_on_the_structures_mesh": 0.0, "parting_C1–H2_Å": 1.66, "bonded": "C to 3 Ru; H to 1 Ru; N to 1 Ru; C to 2 Ru; C to 1 Ru; N to 2 Ru"}, "after": {"eV_against_the_top_on_the_structures_mesh": -0.65, "parting_C1–H2_Å": 2.9, "bonded": "C to 3 Ru; H to 3 Ru; N to 1 Ru; C to 2 Ru; C to 1 Ru; N to 2 Ru"}}, "at_the_top": {"bonds_to_the_slab_Å": {"C1–Ru(s)": [2.12, 2.2, 2.53], "H2–Ru(s)": [1.67], "N4–Ru(s)": [2.03], "C5–Ru(s)": [2.36, 2.48], "C6–Ru(s)": [2.18], "N9–Ru(s)": [2.11, 2.13]}, "own_bonds_Å": {"C1–N4": 1.42, "N4–C5": 1.39, "C5–C6": 1.44, "C5–N9": 1.45, "N9–C10": 1.48}, "bader_charge_e": -1.02, "bader_charges_e": {"C1": 0.07, "N4": -0.99, "C5": 0.59, "C6": -0.14, "N9": -0.97, "C10": 0.3}, "work_function_eV": {"clean": 5.2, "with_it": 4.35}, "d_band_centre_of_the_bonded_atoms_when_clean_eV": -1.38, "largest_move_of_a_slab_atom_Å": 0.13, "wavenumbers_cm-1": "814i 122 155 182 207 245 272 295 359 392 442 471 487 551 588 626 691 779 801 878 901 1001 1036 1078 1111 1130 1186 1256 1379 1401 1420 1429 1809 2894 2913 2972 3007 3027 3085", "structure_Å": "C1 0.00 0.00 1.61; H2 0.21 -1.65 1.72; H3 0.53 0.18 2.57; N4 -1.42 0.05 1.67; C5 -2.09 1.27 1.64; C6 -1.48 2.53 1.96; H7 -0.49 2.51 2.42; H8 -2.14 3.31 2.36; N9 -3.53 1.20 1.52; C10 -4.21 1.15 2.83; H11 -3.96 2.04 3.42; H12 -5.29 1.10 2.68; H13 -3.87 0.25 3.38; Ru(s) -1.59 -0.14 -0.35; Ru(s) 0.76 1.18 0.03; Ru(s) 0.68 -1.47 0.13; Ru(s) -1.53 2.62 -0.22; Ru(s) -4.20 2.62 0.08; Ru(s) -4.22 -0.18 0.07"}}, "run_times": ["a search for a fragment's poses with the learned potential PET-MAD (69 atoms): 722 s on 16 vCPUs (Intel Xeon).", "a search for a step's saddles with the learned potential PET-MAD (69 atoms): 335 s on 16 vCPUs (AMD EPYC).", "rev-vdW-DF2 search for a saddle and its ends in our DFT code, with the learned potential PET-MAD choosing the steps, 2 runs (69 atoms): 515 to 1,061 s each on 16 vCPUs (AMD EPYC, Intel Xeon).", "rev-vdW-DF2 relaxation of a slab in our DFT code (56 atoms): 27 s on 16 vCPUs (AMD EPYC).", "rev-vdW-DF2 single point on a slab in our DFT code, with a search for lower electronic states, 3 runs (56 to 69 atoms): 19 to 386 s each on 16 vCPUs (AMD EPYC).", "r²SCAN+rVV10 single point on a slab in our DFT code, with a search for lower electronic states, 2 runs (56 to 69 atoms): 107 to 141 s each on 16 vCPUs (AMD EPYC).", "optB88-vdW single point on a slab in our DFT code, with a search for lower electronic states, 2 runs (56 to 69 atoms): 60 to 68 s each on 16 vCPUs (AMD EPYC, Intel Xeon).", "RPBE single point on a slab in our DFT code, with a search for lower electronic states, 2 runs (56 to 69 atoms): 29 to 43 s each on 16 vCPUs (AMD EPYC).", "searches for saddles and their ends with a learned potential, and not DFT (69 atoms): 12 s on one shared H100.", "rev-vdW-DF2 force constants of an adsorbate by finite differences in our DFT code, 3 runs (69 atoms): 375 to 820 s each on 16 vCPUs (Intel Xeon)."]}